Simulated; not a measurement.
{"formula": "HfCo2", "space_group": "Fd-3m", "property": "relaxed structure and ground state", "method": {"name": "vdW-DF3-opt2", "program": "VASP 6.6.1", "in_general": "The crystal is relaxed with density functional theory in VASP, a plane-wave PAW code, using vdW-DF3-opt2, a nonlocal van der Waals functional, with spin. DFT starts from a learned potential's guess (PET-MAD or PET-OMat) where that lies near the starting structure, and from the starting structure too where the guess goes far. A few collinear magnetic orders are tried wherever a moment survives, and the relaxation keeps the starting symmetry unless such an order lowers it. All this is at 0 K, for perfectly ordered crystals, without zero-point energy, spin–orbit coupling or a Hubbard U. VASP gives the energies, forces and stresses, and our own optimiser moves the atoms and the cell, with the stress corrected for the finite cutoff.", "caveats": ["This functional's exchange is a GGA's, which makes a magnetic insulator's gap far too narrow, or closes it. In our test rev-vdW-DF2 gave NiCl₂ 1.0 eV, where HSE06 gave 4.2."]}, "notes": ["This functional's exchange is a GGA's, which makes a magnetic insulator's gap far too narrow, or closes it. In our test rev-vdW-DF2 gave NiCl₂ 1.0 eV, where HSE06 gave 4.2."], "caution": "Some of these results are doubtful; see the notes after them.", "structure": {"origin_choice": 2, "cell": {"a": 6.802}, "sites": [["Hf", "8a", 0.125, 0.125, 0.125], ["Co", "16d", 0.5, 0.5, 0.5]], "relaxed_in": "vdW-DF3-opt2", "starting_structure": "a measured one from the Crystallography Open Database", "before_relaxation": {"space_group": "Fd-3m", "origin_choice": 2, "cell": {"a": 6.898}, "sites": [["Hf", "8a", 0.125, 0.125, 0.125], ["Co", "16d", 0.5, 0.5, 0.5]]}}, "values": {"volume_Å3_per_atom": 13.11, "density_g_per_cm3": 12.51, "formation_energy_eV_per_atom": -0.398, "band_gap_eV": 0.0, "magnetic_order": "ferromagnetic", "net_spin_moment_μB_per_formula_unit": 0.56, "largest_atomic_spin_moment_μB": 0.33}, "measured": ["Measured at an unlisted temperature: a = 6.898 Å (Buschow et al., Journal of the Less-Common Metals 59, 61, 1978; COD 1524140). The relaxed volume is 4.1% smaller."], "notes_on_the_results": {"notes": ["Relaxed HfCo₂: space group Fd-3m, 6 atoms in the primitive cell, 13.11 Å³ per atom, 12.51 g/cm³", "Neighbours: Hf has 12 Co at 2.82 Å and 4 Hf at 2.95 Å. Co has 6 Co at 2.40 Å and 6 Hf at 2.82 Å [icosahedron].", "Formation energy: −0.398 eV per atom, from hcp Hf (space group P6_3/mmc) and ferromagnetic hcp Co (space group P6_3/mmc).", "Magnetism: undecided, since the lowest states are too close to rank with confidence. One has no moments, and the results here are for another, which is ferromagnetic, with a net moment of 0.56 μB per formula unit (μ₀M = 0.166 T). The moments within atomic spheres, whose radii are about 0.4 of each atom's shortest bond and so grow with it, are Hf −0.05, Co 0.33 μB. DFT often gives a metal weak moments that the real one lacks, so these may not be real.", "This is the lowest state found from seven collinear starts. On the structure relaxed from parallel spins, rougher runs with fewer k-points give the states these energies in meV per Co: parallel (0.1 μB on Co), −0.1; no moments, 0.0; parallel (0.2 μB on Co), 0. With each relaxed and with the full k-points, the best other state lies 2.0 meV per Co higher.", "Band gap (vdW-DF3-opt2): none, so it is a metal. The density of states at the Fermi level, averaged over about 0.1 eV, is 1.30 per eV per atom. Its spin polarisation is 17%, in favour of the majority spin."]}, "run_times": {"this_calculation": ["VASP, vdW-DF3-opt2 single point, 13 runs: from 36 s (6 atoms, 7×7×7 k-mesh, light settings) to 7.3 min (12 atoms, 256 k-points, spin-polarised, light settings) on 16 vCPUs, summing to 32 min.", "The learned potential PET-OMat, finite-difference Hessian to precondition DFT's relaxation, 3 runs (6 atoms): 8 to 10 s each on 4 vCPUs (AMD EPYC), summing to 26 s.", "VASP, vdW-DF3-opt2 relaxation, 3 runs (6 atoms, 6×6×6 k-mesh, 3 steps): from 1.9 min to 5.3 min (spin-polarised) on 16 vCPUs, summing to 12 min.", "VASP, vdW-DF3-opt2 single point with band energies (6 atoms, 8×8×8 k-mesh, bands at 68 k-points, spin-polarised): 3.1 min on 16 vCPUs (AMD EPYC).", "Together these used 12 vCPU-hours."]}}